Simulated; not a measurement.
{"formula": "Ac3Be2CrO8", "space_group": "P-3m1", "property": "effective masses", "method": {"name": "r²SCAN+U without spin–orbit coupling or phonons, as the bare bands' conductivity masses, averaged over each edge's carriers at 300 K", "program": "The DFT code and BoltzTraP2 26.3.1"}, "notes": ["A carrier's mass is the harmonic mean over directions.", "The distance to the next band is the least at one k-point, among the states within 0.1 eV of the edge.", "The masses are averaged over magnetic domains.", "The moments are held in their order, which a real crystal may have lost at 300 K. Another order, even of nearly the same energy, can halve or double a heavy mass.", "These masses can depend strongly on the U, and with the same U two codes differed by a quarter in one of our tests. Real carriers in such a crystal may hop as small polarons, which are left out.", "The remaining notes are on the crystal's structure and ground state.", "In our tests on oxides, the gap in r²SCAN with a U missed measured ones by 0.5 eV on average, and was about as often too wide as too narrow.", "r²SCAN+U can choose the wrong magnetic order, or give one to a crystal that really has none."], "caution": "Some of these results are doubtful; see the notes after them.", "values": {"electron_mass_mₑ": 9.3, "electron_masses_by_direction_mₑ": {"in the ab plane": 9.9, "along c": 8.4}, "electron_density_of_states_mass_mₑ": 10, "effective_density_of_conduction_states_at_300_K_per_cm3": 8.5e+20, "distance_to_the_next_conduction_band_of_its_spin_eV": 0.01, "hole_mass_mₑ": 9.7, "hole_masses_by_direction_mₑ": {"in the ab plane": 7.0, "along c": 41}, "hole_density_of_states_mass_mₑ": 13, "effective_density_of_valence_states_at_300_K_per_cm3": 1.1e+21, "distance_to_the_next_valence_band_of_its_spin_eV": 0.01}, "structure": {"cell": {"a": 5.402, "c": 6.889}, "sites": [["Be", "2d", "1/3", "2/3", 0.2762], ["Cr", "1a", 0, 0, 0], ["Ac", "1b", 0, 0, 0.5], ["Ac", "2d", "1/3", "2/3", 0.8367], ["O", "2d", "1/3", "2/3", 0.5019], ["O", "6i", 0.1687, 0.8313, 0.1782]], "relaxed_in": "r²SCAN+U (U = 1 eV on Cr)", "starting_structure": "a calculated one from the Alexandria database"}, "ground_state": {"method": "r²SCAN+U", "program": "dft", "energy_above_hull_meV_per_atom": 47, "magnetic_order": "antiferromagnetic"}, "notes_on_the_results": {"notes": ["The magnetic cell is twice as large as the crystal's primitive cell. That folds the bands, so the next band can be the same one, brought from another wavevector."], "on_the_method": {"known_error": "We have no test on magnets or on bands as narrow as its electrons' and holes', whose masses depend strongly on the functional and the U, and whose real carriers often hop as small polarons."}}, "run_times": {"this_property": ["r²SCAN+U single point with band energies, 6 runs (28 atoms, 144 k-points, spin-polarised): from 43 s (bands at 1 k-point) to 5.3 min (bands at 320 k-points) on 16 vCPUs (Intel Xeon), summing to 18 min.", "BoltzTraP2, band interpolation and Boltzmann transport (28 atoms, 20 bands, 352 irreducible k-points): 15 s on 4 vCPUs (Intel Xeon).", "Together these used 4.8 vCPU-hours."]}}